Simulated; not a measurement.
{"formula": "Ac2CrTeO8", "space_group": "P-1", "property": "magnetic ground state among collinear orders", "method": {"name": "r²SCAN", "program": "dft", "known_error": "On insulators without a U in our tests, it told rightly whether a magnet has a net moment or is an antiferromagnet in 124 of 135, missed measured ordered moments by 0.4 μB on average, and gave an order to 9 of 22 that really have none."}, "notes": ["The moments are spins alone, and a site's is that within a sphere whose radius is about 0.4 of its atom's shortest bond.", "A label such as O2 counts that element's sites, in the structure's order.", "The values with spin–orbit coupling rest on a further run, with no atom moved and the spins started along c. All the others leave it out."], "caution": "Some of these results are doubtful; see the notes after them.", "values": {"magnetic_order": "antiferromagnetic", "kind_of_order_is_decided_in_this_method": true, "net_moment_μB_per_formula_unit": 0.0, "site_moments_μB": {"Cr": [1.66, -1.66], "O2": [0.04, -0.04]}, "with_spin_orbit": {"sizes_of_spin_moments_μB": {"Cr": 1.66}}, "without_it_on_the_same_k_points": {"sizes_of_spin_moments_μB": {"Cr": 1.66}}, "list_of_orders": [{"order": "the ground state's order (spins opposed in none of the Cr–Cr pairs at 5.34 Å, all at 5.97 Å and none at 6.27 Å)", "energy_meV_per_magnetic_atom": -2.4}, {"order": "spins opposed in none of the Cr–Cr pairs at 5.34 Å, all at 5.97 Å and all at 6.27 Å", "energy_meV_per_magnetic_atom": -1.9}, {"order": "spins opposed in all of the Cr–Cr pairs at 5.34 Å, all at 5.97 Å and all at 6.27 Å", "energy_meV_per_magnetic_atom": -1.6}, {"order": "spins opposed in all of the Cr–Cr pairs at 5.34 Å, all at 5.97 Å and none at 6.27 Å", "energy_meV_per_magnetic_atom": -1.3}, {"order": "parallel spins", "energy_meV_per_magnetic_atom": 0}]}, "structure": {"cell": {"a": 5.341, "b": 5.974, "c": 6.273, "alpha": 77.32, "beta": 68.25, "gamma": 76.88}, "sites": [["Cr", "1a", 0, 0, 0], ["Ac", "2i", 0.3673, 0.819, 0.3481], ["Te", "1c", 0, 0.5, 0], ["O", "2i", 0.2084, 0.6933, 0.0578], ["O", "2i", 0.2022, 0.0308, 0.686], ["O", "2i", 0.2227, 0.1932, 0.0598], ["O", "2i", 0.2374, 0.518, 0.6868]], "relaxed_in": "r²SCAN", "starting_structure": "a calculated one from the Alexandria database"}, "ground_state": {"method": "r²SCAN", "program": "dft", "energy_above_hull_meV_per_atom": 129}, "notes_on_the_results": {"notes": ["By their coarse meshes of k-points, the list's energies can be several meV off.", "Spins are parallel out to 5.34 Å, and opposed in all of the Cr–Cr pairs at 5.97 Å and in none at 6.27 Å. The spins form alternating (010) layers, 5.8 Å apart.", "This is the lowest state found from nine collinear starts. The list's distances and energies, per Cr, are from rougher runs with fewer k-points, on the structure relaxed from parallel spins. With the full k-points, and relaxed only where that promised a gain, this state lies 2.4 meV per Cr below parallel spins. Relaxing this order promised next to no gain, so its structure is the one to which the parallel start relaxed. The list leaves out further states, from +0.3 up.", "Without a U, the gap in r²SCAN of a compound with moments on an open d shell can be several times too narrow."]}}